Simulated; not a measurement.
{"formula": "Sc3TiAl8", "space_group": "R3m", "property": "magnetic ground state among collinear orders", "method": {"name": "r²SCAN", "program": "dft", "known_error": "On metals with no moment on V to Ni or in an f shell in our tests, it told rightly whether a magnet has a net moment or is an antiferromagnet in 4 of 7, gave moments to 7 of 18 that have no magnetic order, and made weak magnets' moments several times too large. Its competing phases and elements may have used any of our builds. Put on one zero, their energies agreed within 0.13 meV per atom in nine of ten, but about one magnetic run in fifty ended in another state."}, "notes": ["The moments are spins alone, and a site's is that within a sphere whose radius is about 0.4 of its atom's shortest bond.", "A label such as Sc1 counts that element's sites, in the structure's order."], "caution": "Some of these results are doubtful; see the notes after them.", "values": {"magnetic_order": "ferromagnetic", "kind_of_order_is_decided_in_this_method": false, "net_moment_μB_per_formula_unit": 0.24, "magnetisation_T": 0.014, "site_moments_μB": {"Sc1": 0.03, "Sc2": -0.03, "Sc3": -0.06, "Ti": 0.37}, "spin_polarisation_at_fermi_level_percent": -13, "list_of_orders": [{"order": "spins opposed in all of the Ti–Ti pairs at 9.17 Å", "energy_meV_per_magnetic_atom": -0.1}, {"order": "parallel spins (0.5 μB on Ti)", "energy_meV_per_magnetic_atom": 0}, {"order": "no moments", "energy_meV_per_magnetic_atom": 3.5}]}, "structure": {"cell": {"a": 5.287, "c": 25.936}, "sites": [["Sc", "3a", 0, 0, 0], ["Sc", "3a", 0, 0, 0.1259], ["Sc", "3a", 0, 0, 0.5025], ["Ti", "3a", 0, 0, 0.6259], ["Al", "3a", 0, 0, 0.3134], ["Al", "3a", 0, 0, 0.8135], ["Al", "9b", 0.1664, 0.8336, 0.898], ["Al", "9b", 0.1672, 0.8328, 0.3956]], "relaxed_in": "r²SCAN", "starting_structure": "a calculated one from the Alexandria database"}, "ground_state": {"method": "r²SCAN", "program": "dft", "energy_above_hull_meV_per_atom": 30}, "notes_on_the_results": {"notes": ["By their coarse meshes of k-points, the list's energies can be several meV off.", "The polarisation is averaged over about 0.1 eV, and is negative since it favours the minority spin.", "The magnetic order is undecided, since the lowest states are too close to rank with confidence. The values are for one of them. DFT often gives a metal weak moments that the real one lacks, so this one's may not be real.", "This is the lowest state found from five collinear starts. The list's distances and energies, per Ti, are from rougher runs with fewer k-points, on the structure relaxed from parallel spins. With the full k-points, and relaxed only where that promised a gain, the best other state lies 0.3 meV per Ti higher."]}}